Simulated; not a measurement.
{"formula": "BaLa2Ge2S8", "space_group": "Cc", "property": "relaxed structure and formation energy", "method": {"name": "r²SCAN+rVV10", "program": "dft", "known_error": "On compounds with a large volume per atom in our tests, it missed measured formation enthalpies by 0.06 eV per atom and volumes by 1.7% on average. Its competing phases and elements may have used any of our builds. Put on one zero, their energies agreed within 0.13 meV per atom in nine of ten, but about one magnetic run in fifty ended in another state."}, "notes": ["A learned potential took the relaxation's first steps, and DFT finished it. No distortion of lower symmetry was looked for, except any that an order of spins or orbitals brings, so the crystal may be unstable against one.", "The hull is built from a list of measured and predicted phases of these elements, in the same method. Most of those were relaxed by a learned potential and then loosely by DFT, which in a few left the potential's cell as it was.", "A label such as La1 counts that element's sites, in the structure's order.", "The formation energy is relative to bcc Ba, double hcp La, diamond Ge and orthorhombic S₈.", "Our list of phases has no other structure of this formula, so none was compared.", "The gap in r²SCAN+rVV10 is typically 20 to 30% too narrow, by our tests."], "structure": {"cell": {"a": 15.631, "b": 9.332, "c": 10.44, "beta": 118.52}, "sites": [["Ba", "4a", 0, 0.0735, 0], ["La", "4a", 0.1746, 0.4432, 0.4849], ["La", "4a", 0.3308, 0.0963, 0.9884], ["Ge", "4a", 0.0888, 0.2669, 0.7224], ["Ge", "4a", 0.2599, 0.2366, 0.2578], ["S", "4a", 0.0034, 0.4057, 0.7897], ["S", "4a", 0.0091, 0.2712, 0.4793], ["S", "4a", 0.1091, 0.0548, 0.8222], ["S", "4a", 0.1165, 0.3358, 0.1798], ["S", "4a", 0.2393, 0.3506, 0.796], ["S", "4a", 0.2626, 0.0134, 0.19], ["S", "4a", 0.33, 0.2366, 0.5006], ["S", "4a", 0.3367, 0.3661, 0.1636]], "relaxed_in": "r²SCAN+rVV10", "before_relaxation": {"source": "a guess, made by putting other elements into another crystal's structure, and relaxing or resizing it with learned potentials", "space_group": "Cc", "cell": {"a": 15.927, "b": 9.364, "c": 10.513, "beta": 119.36}, "sites": [["Ba", "4a", 0, 0.079, 0], ["La", "4a", 0.17, 0.4382, 0.4926], ["La", "4a", 0.3279, 0.0942, 0.9965], ["Ge", "4a", 0.0858, 0.2629, 0.7282], ["Ge", "4a", 0.2564, 0.2396, 0.2655], ["S", "4a", 0.0031, 0.3987, 0.7997], ["S", "4a", 0.0039, 0.2713, 0.4853], ["S", "4a", 0.1064, 0.0489, 0.8234], ["S", "4a", 0.1144, 0.338, 0.1893], ["S", "4a", 0.2337, 0.3468, 0.802], ["S", "4a", 0.2599, 0.0172, 0.1975], ["S", "4a", 0.3285, 0.2393, 0.5082], ["S", "4a", 0.3293, 0.3674, 0.1686]]}}, "values": {"formation_energy_eV_per_atom": -1.623, "energy_above_hull_meV_per_atom": 0, "cohesive_energy_eV_per_atom": 4.96, "band_gap_eV": 2.7, "gap_is_direct": false, "least_direct_gap_eV": 2.77, "density_g_per_cm3": 4.05, "volume_Å3_per_atom": 25.73, "magnetic_order": "none", "dimensions_of_bonding": 3, "is_polar": true, "nearest_neighbours_Å": {"Ge–S": 2.19, "La–S": 2.85, "Ba–S": 3.07}, "neighbours": {"Ba": "8 S (6 at 3.07 to 3.26 and 2 at 3.65 to 3.81 Å) and 2 Ge at 3.79 and 3.82 Å [2 more S at 4.15 to 4.16 Å]", "La1": "8 S at 2.85 to 3.32 Å", "La2": "8 S at 2.88 to 3.11 Å", "Ge1 and Ge2": "4 S at 2.19 to 2.24 Å [GeS₄ tetrahedron, angles 105 to 117°]", "S1 and S6": "1 Ge at 2.20 to 2.21 Å, 2 La at 2.85 to 3.01 Å and 1 Ba at 3.65 to 3.81 Å", "S2, S4, S7 and S8": "1 Ge at 2.19 to 2.23 Å, 2 La at 2.92 to 3.32 Å and 1 Ba at 3.09 to 3.26 Å", "S3": "1 Ge at 2.19 Å, 2 Ba at 3.07 and 3.19 Å and 1 La at 3.07 Å", "S5": "1 Ge at 2.24 Å and 3 La (1 at 2.99, 1 at 3.03 and 1 at 3.24 Å)"}, "shortest_distances_of_other_pairs_Å": {"La–Ge": 3.62}, "lowest_mixture_of_other_formulas": [{"formula": "La2GeS5", "space_group": "P2_1/c", "share_of_atoms": 0.615, "formation_energy_eV_per_atom": -1.79, "structure_is_from": "the Materials Project"}, {"formula": "BaGeS3", "space_group": "P2_1/c", "share_of_atoms": 0.385, "formation_energy_eV_per_atom": -1.35, "structure_is_from": "the Materials Project"}], "energy_above_that_mixture_meV_per_atom": -2}, "notes_on_the_results": {"notes": ["Through its 8 S, Ba shares edges with 4 La and 4 Ge, and corners with 2 Ba and 6 La. Through its 8 S, La1 shares edges with 1 Ba, 3 La and 4 Ge, and corners with 4 Ba and 4 La. Through its 8 S, La2 shares edges with 3 Ba, 1 La and 4 Ge, and corners with 2 Ba and 6 La. Through its 4 S, each Ge shares edges with 2 Ba and 4 La.", "No moments survive from a start with parallel spins.", "The band gap is indirect, from the zone-boundary point k = (0.5, 0.5, 0) to a point near k = (0.87, 0, −0.29). The least direct gap lies at a point near k = (0.33, 0.43, −0.1). Here k is in the reciprocal axes of the conventional cell."]}, "run_times": {"relaxation_and_ground_state": ["The learned potential PET-MAD, first guess at the structure, which DFT may not use (26 atoms): 15 s on 4 vCPUs (Intel Xeon).", "r²SCAN+rVV10 single point, 2 runs (26 atoms): 28 s (60 k-points) and 32 s (16 k-points, spin-polarised) on 16 vCPUs (AMD EPYC).", "r²SCAN+rVV10 relaxation (26 atoms, 16 k-points, 6 steps): 24 s on 16 vCPUs (AMD EPYC).", "r²SCAN+rVV10 single point with band energies, 4 runs (26 atoms, 16 k-points): from 17 s (bands at 9 k-points) to 60 s (bands at 55 k-points) on 16 vCPUs (AMD EPYC), summing to 2.7 min.", "Together these used 66 vCPU-minutes."]}}